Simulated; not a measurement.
{"formula": "KCoHfSe3", "space_group": "P2_1/m", "property": "magnetic ground state among collinear orders", "method": {"name": "r²SCAN", "program": "dft", "known_error": "On insulators without a U in our tests, it told rightly whether a magnet has a net moment or is an antiferromagnet in 124 of 135, missed measured ordered moments by 0.4 μB on average, and gave an order to 9 of 22 that really have none. Its competing phases and elements may have used any of our builds. Put on one zero, their energies agreed within 0.13 meV per atom in nine of ten, but about one magnetic run in fifty ended in another state."}, "notes": ["The moments are spins alone, and a site's is that within a sphere whose radius is about 0.4 of its atom's shortest bond.", "The values with spin–orbit coupling rest on a further run, with no atom moved and the spins started along c. All the others leave it out.", "r²SCAN's large moments can open a gap in a chalcogenide or pnictide of Fe, Co or Ni that is really a metal, as FeSe is, though a real gap may also be over twice as wide."], "caution": "Some of these results are doubtful; see the notes after them.", "values": {"magnetic_order": "antiferromagnetic", "kind_of_order_is_decided_in_this_method": true, "net_moment_μB_per_formula_unit": 0.0, "site_moments_μB": {"Co": [1.79, -1.79], "Hf": [0.04, -0.04]}, "with_spin_orbit": {"sizes_of_spin_moments_μB": {"Co": 1.79}}, "without_it_on_the_same_k_points": {"sizes_of_spin_moments_μB": {"Co": 1.79}}, "list_of_orders": [{"order": "spins opposed in half of the Co–Co pairs at 2.53 Å, half at 8.49 Å and half at 8.69 Å", "energy_meV_per_magnetic_atom": -16.4}, {"order": "the ground state's order (spins opposed in all of the Co–Co pairs at 2.53 Å, all at 8.49 Å and all at 8.69 Å)", "energy_meV_per_magnetic_atom": -12.9}, {"order": "spins opposed in all of the Co–Co pairs at 2.53 Å, none at 8.49 Å and none at 8.69 Å", "energy_meV_per_magnetic_atom": -12.9}, {"order": "spins opposed in all of the Co–Co pairs at 2.53 Å, all at 8.49 Å and none at 8.69 Å", "energy_meV_per_magnetic_atom": -12.7}, {"order": "parallel spins", "energy_meV_per_magnetic_atom": 0}]}, "structure": {"cell": {"a": 8.768, "b": 3.83, "c": 9.566, "beta": 112.06}, "sites": [["K", "2e", 0.2268, 0.25, 0.251], ["Co", "2e", 0.081, 0.25, 0.602], ["Hf", "2e", 0.6912, 0.25, 0.1674], ["Se", "2e", 0.1112, 0.25, 0.8636], ["Se", "2e", 0.536, 0.25, 0.8553], ["Se", "2e", 0.7778, 0.25, 0.4605]], "relaxed_in": "r²SCAN", "starting_structure": "a calculated one from the Alexandria database"}, "ground_state": {"method": "r²SCAN", "program": "dft", "energy_above_hull_meV_per_atom": 0}, "notes_on_the_results": {"notes": ["By their coarse meshes of k-points, the list's energies can be several meV off.", "Spins are opposed in all of the Co–Co pairs at 2.72 Å and in none at 3.83 Å. The spins form alternating (010) layers, 1.9 Å apart.", "This is the lowest state found from ten collinear starts. The list's distances and energies, per Co, are from rougher runs with fewer k-points, on the structure relaxed from parallel spins. With the two compared states relaxed and with the full k-points, this state lies 58 meV per Co below parallel spins. The order that is lowest in the list ends 4.7 meV per Co above this one. The list leaves out further states, from −12.6 up.", "This order ends lower than in the list, after a relaxation that strains the crystal by up to 1.2% and shifts atoms by up to 0.14 Å."]}}